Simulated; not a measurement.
{"formula": "Ag2CdGeS4", "space_group": "Pmn2_1", "property": "point defect", "of": {"defect": "Sr on Ag's site"}, "method": {"name": "HSE06 supercell at one k-point, with the atoms held where r²SCAN left them after a search in PBEsol, and corrected for its size", "program": "VASP 6.6.1, with our DFT code for the band gap and the permittivities, and pydefect 0.10.1 for the correction", "known_error": "Twenty donors' levels were 0.13 eV from measured ones on average, but the eight deeper than 0.1 eV were 0.3 off and the worst 1.2."}, "notes": ["Charges from +1 to −1 were calculated, in a supercell of 48 atoms whose images lie 9.7 Å apart. There, at one mean-value k-point, away from Γ, VASP relaxed ten defect structures with PBEsol, and then, with r²SCAN, the best at each charge that the defect held. A relaxation stops, often at its first step in the second functional, once it is predicted to gain under 4 meV more in the first or 8 meV in the second, and that gain is counted. One that runs out of steps may have up to 50 meV left. The size correction (after Kumagai and Oba) uses a static permittivity of 8.6 to 9.6 by axis.", "A DX centre isn't ruled out, since the search has missed that deep state of charge −1 in other such donors. Only the nearest neighbours are listed, so longer bonds may be left out.", "A shallow level's depth isn't the hybrid's own, since the model takes its mass and permittivity from the study in r²SCAN.", "The remaining notes are on the crystal's structure and ground state.", "r²SCAN puts Cu's and Ag's filled d levels too high, so such a compound's gap is typically 0.6 to 1.1 eV too narrow, and can close."], "caution": "Some of these results are doubtful; see the notes after them.", "values": {"host_band_gap_eV": 1.76, "stable_charges": [1, 0], "further_charges_may_be_stable": true, "transition_levels": [{"charges": "+1/0", "above_valence_band_eV": 1.73, "below_conduction_band_eV": 0.03, "kind": "shallow donor"}]}, "structure": {"cell": {"a": 7.79, "b": 7.096, "c": 6.656}, "sites": [["Ag", "4b", 0.242, 0.1725, 0], ["Cd", "2a", 0, 0.3583, 0.4812], ["Ge", "2a", 0, 0.6734, 0.9847], ["S", "2a", 0, 0.3809, 0.8657], ["S", "2a", 0, 0.68, 0.319], ["S", "4b", 0.2317, 0.8308, 0.8778]], "relaxed_in": "r²SCAN", "starting_structure": "a calculated one from the Materials Project"}, "ground_state": {"method": "r²SCAN", "program": "our DFT code", "energy_above_hull_meV_per_atom": 0, "magnetic_order": "none"}, "notes_on_the_results": {"notes": ["VASP then ran HSE06 on three of the defect's structures and on the perfect cell, with the atoms held. Those are the states that were stable in r²SCAN or might become so, and the hybrid hasn't tested any other charge. The valence-band top is the perfect cell's highest level, moved by r²SCAN's step from its k-point to the true top, and the gap of 1.8 eV is HSE06's by our DFT code.", "As the Fermi level rises through the gap, the defect's charge goes from +1 to 0. (+1/0) is shallow: no deeper state of its electron was found, and a hydrogen-like model with a calculated band mass of 0.18 free-electron masses binds it by roughly 0.029 eV. No negative state was found to be stable in the gap (though the crossing (+1/−1) lies only 0.18 eV inside the conduction band).", "Counting from the valence-band top, the study from r²SCAN's energies, in the same gap, has (+1/0) shallow, about 0.029 eV from the conduction-band bottom by a hydrogen-like model.", "At a charge of +1, it has 4 S at 2.77 to 2.85 Å, where Ag had 4 S at 2.52 to 2.57 Å, and lies 0.3 Å off the site.", "In HSE06 some of the charge is in a band at a charge of 0, so that state is left out.", "These further numbers aren't settled. A state at a charge of 0 isn't counted, since some of the charge is in a band. If it is counted, then by HSE06's own states, at +1, 0 and −1, (+1/0) lies 0.58 eV inside the conduction band. The energy of so spread an electron depends on the cell. At its one k-point, the perfect crystal's lowest empty level lies 0.87 eV above the conduction-band bottom, and the electron gains up to 0.12 eV by exchange with itself.", "Another form of this crystal is 3 meV per atom lower, so this one may be unstable to a distortion that this supercell can't hold."]}, "run_times": {"this_property": ["Our DFT code, r²SCAN single point (16 atoms, 36 k-points): 12 s on 4 vCPUs (AMD EPYC).", "Our DFT code, HSE06 single point (16 atoms, 54 k-points): 1.9 min on 16 vCPUs (AMD EPYC).", "Our DFT code, r²SCAN single point with band energies (16 atoms, 54 k-points, bands at 4 k-points): 22 s on 4 vCPUs (AMD EPYC).", "Our DFT code, r²SCAN DFPT Γ-point phonons, permittivity and Born charges with their ground state (16 atoms, 72 k-points, 294-point k-mesh for the density and further k-points of its own for the field's response): 6.5 min on 16 vCPUs (Intel Xeon).", "pydefect, finite-size charge corrections, 14 runs: 2 to 3 s each on 4 vCPUs, summing to 29 s.", "Its runs, timed or not, include those on the perfect crystal, and the semilocal search for the defect's structures."]}}